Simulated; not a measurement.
{"formula": "Y5IrZn4", "space_group": "P4/mmm", "property": "plasma frequency and Fermi velocity", "method": {"name": "r²SCAN", "program": "The DFT code and BoltzTraP2 26.3.1", "known_error": "In our tests on 28 metals, its plasma frequencies missed the measured ones by 13% in the median and were mostly too high, most of all in the magnets Fe and FeSn, at 1.7 and 2.6 times the measured."}, "notes": ["BoltzTraP2 interpolated the bands from 1520 irreducible k-points. The sums over the Fermi surface are at 300 K, without spin–orbit coupling. The plasma frequency is Drude's, unscreened. All electrons are taken to have one mean free path λ, which isn't calculated. Correlations that make electrons heavier are left out."], "structure": {"cell": {"a": 3.527, "c": 17.714}, "sites": [["Y", "1a", 0, 0, 0], ["Y", "2g", 0, 0, 0.2033], ["Y", "2g", 0, 0, 0.4079], ["Ir", "1d", 0.5, 0.5, 0.5], ["Zn", "2h", 0.5, 0.5, 0.1018], ["Zn", "2h", 0.5, 0.5, 0.3023]], "relaxed_in": "r²SCAN", "starting_structure": "a calculated one from the Alexandria database"}, "values": {"plasma_frequency_eV": 4.04, "rms_fermi_velocity_1e5_m_per_s": 4.35, "resistivity_times_mean_free_path_1e-16_ohm_m2": 14.0, "lowest_plasma_frequency_eV": 3.16, "highest_plasma_frequency_eV": 4.42, "resistivity_times_mean_free_path_along_best_axis_1e-16_ohm_m2": 12.3, "resistivity_times_mean_free_path_along_worst_axis_1e-16_ohm_m2": 19.6}, "ground_state": {"method": "r²SCAN", "program": "dft", "energy_above_hull_meV_per_atom": 27, "magnetic_order": "none"}, "notes_on_the_results": {"notes": ["The plasma frequency is 4.42 eV in the ab plane and 3.16 along c, with a root mean square of 4.04. On their own k-mesh, these sums have 0.73 states per eV and atom at the Fermi level.", "The resistivity times λ is 12.3 × 10⁻¹⁶ Ω m² in the ab plane and 19.6 along c, with a harmonic mean of 14.0."]}, "run_times": {"this_property": ["r²SCAN single point with band energies (10 atoms, 256 k-points, bands at 56 k-points): 16 s on 4 vCPUs (AMD EPYC).", "r²SCAN single point with band energies, 8 runs (10 atoms, 256 k-points): from 8 s (bands at 112 k-points) to 42 s (bands at 1,520 k-points) on 16 vCPUs (AMD EPYC), summing to 2.5 min.", "BoltzTraP2, band interpolation and Boltzmann transport, 5 runs (10 atoms): from 4 s (9 bands, 56 irreducible k-points) to 23 s (10 bands, 1,520 irreducible k-points) on 4 vCPUs (AMD EPYC), summing to 51 s.", "Together these used 44 vCPU-minutes."]}}